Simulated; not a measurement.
{"formula": "Mg6SnO8", "space_group": "Fm-3m", "property": "point defect", "of": {"defect": "interstitial Mg"}, "method": {"name": "r²SCAN supercell at one k-point, searched from several starting structures in PBEsol, corrected for its size, and set against HSE06's band edges", "program": "VASP 6.6.1, with our DFT code for the band edges and the permittivity, and pydefect 0.10.1 for the correction"}, "notes": ["Charges from +2 to 0 were calculated, in a supercell of 90 atoms whose images lie 10.5 Å apart. There, at one mean-value k-point, away from Γ, VASP relaxed six defect structures with PBEsol, and then, with r²SCAN, the best at each charge that the defect held. A relaxation stops, often at its first step in the second functional, once it is predicted to gain under 4 meV more in the first or 8 meV in the second, and that gain is counted. One that runs out of steps may have up to 50 meV left. The size correction (after Kumagai and Oba) uses a static permittivity of 9.7.", "Only its likeliest places were calculated, so a lower one may have been missed. Only the nearest neighbours are listed, so longer bonds may be left out. HSE06 often makes so wide a gap too narrow, by a few tenths of an eV or, in the widest, by over 2 eV, so levels may lie further from one edge or both than is given, and one just inside the true gap may be missed. The edges' error also passes into the formation energies of charged states, and of those with a shallow or localised carrier.", "The remaining notes are on the crystal's structure and ground state.", "The gap in r²SCAN is typically 20 to 30% too narrow, by our tests."], "caution": "Some of these results are doubtful; see the notes after them.", "structure": {"cell": {"a": 8.537}, "sites": [["Mg", "24d", 0, 0.25, 0.25], ["Sn", "4a", 0, 0, 0], ["O", "8c", 0.25, 0.25, 0.25], ["O", "24e", 0.2391, 0, 0]], "relaxed_in": "r²SCAN", "starting_structure": "a guess, made by putting other elements into a known structure and scaling its cell"}, "values": {"host_band_gap_eV": 5.57, "stable_charges": [2, 1, 0], "further_charges_may_be_stable": true, "transition_levels": [{"charges": "+2/+1", "above_valence_band_eV": 5.45, "below_conduction_band_eV": 0.12}, {"charges": "+1/0", "above_valence_band_eV": null, "below_conduction_band_eV": null}], "formation_energy_with_fermi_level_at_valence_band_top_eV": {"+2": -6.55, "+1": -1.1, "0": null}, "formation_energy_with_fermi_level_in_mid_gap_eV": -0.98, "growth_for_these_energies": {"favours_the_defect": "most", "chemical_potentials_from_elements_at_0_K_eV": {"Mg": -3.1}, "in_equilibrium_with": ["the phases into which the crystal would decompose, in its place", "elemental Sn", "solid MgO from the Materials Project", "solid Mg₂SnO₄ from Alexandria"]}, "opposite_growth": {"chemical_potentials_from_elements_at_0_K_eV": {"Mg": -4.85}, "in_equilibrium_with": ["the phases into which the crystal would decompose, in its place", "O₂ gas at 1000 K and 1 bar", "solid MgO from the Materials Project"], "adds_to_formation_energy_eV": 1.74}, "unpaired_electrons": {"+2": 0, "+1": 1}}, "ground_state": {"method": "r²SCAN", "program": "our DFT code", "energy_above_hull_meV_per_atom": 64, "magnetic_order": "none"}, "notes_on_the_results": {"notes": ["The perfect crystal gains by a distortion that a defect or a carrier set off in another calculation, so it is probably unstable at 0 K, and these numbers are for the undistorted form.", "Aligned by the mean electrostatic potential, HSE06's valence-band top lies 0.78 eV below r²SCAN's, and its conduction-band bottom 0.13 eV above r²SCAN's, whose gap is 4.66 eV with the supercell's settings. These values leave out spin–orbit coupling, which hardly changes the ground state's gap. Unless it is said below, a deep level stays put while those edges move, so its depth changes by that edge's shift.", "The level (+1/0) isn't given: a further electron may well be held like the one before it, but this method can't show how deeply. It isn't known whether the defect can turn negative. At a charge of +1 the electron has a wide orbital made of the band's own states, so that electron's energy is counted from the conduction-band bottom, and moves with it from r²SCAN to HSE06.", "At a charge of +2, it has 6 O at 2.12 Å. At a charge of +1, with one unpaired electron and 31% of the atoms' spin on six Sn and one Mg, it has 6 O at 2.11 Å.", "These energies put the crystal 64 meV per atom above its competing phases of other formulas, so it is taken as level with them, which narrows the chemical potentials' range or fixes them. From its element at 0 K, whatever else that would form, it costs 3.10 eV less.", "These further numbers aren't settled. By r²SCAN's own states, at +2, +1 and 0, (+1/0) lies 0.16 eV inside the conduction band. A carrier in a wide orbital is counted from its band edge there, and moves with it from r²SCAN to HSE06. The energy of so spread an electron depends on the cell. At its one k-point, the perfect crystal's lowest empty level lies 0.71 eV above the conduction-band bottom.", "These numbers aren't settled, and are only for information. With the Fermi level at the valence-band top, the formation energy came out at 4.42 eV or less at a charge of 0. A bound isn't a run's energy, but that of the next charge with a weakly bound carrier added.", "O₂ is taken as no richer than at 1000 K and 1 bar, and all else is at 0 K. With the Fermi level less than 3.27 eV above the valence-band top its energy is below zero, so it would form until it had pushed the Fermi level back. No growth is in equilibrium with so unstable a crystal. Its own atoms' chemical potentials are on average 0.06 eV higher than those that are used, and one element's may be many times that, which would shift the formation energies, but not the levels."], "on_the_method": {"known_error": "This sort of defect wasn't checked systematically, but donors' levels deeper than 0.1 eV were 0.4 eV from measured ones on average, and anion vacancies' 0.6 eV; formation energies were 0.5 eV off for Schottky and Frenkel pairs, nearly all in halides, and a like calculation of neutral oxygen vacancies was 0.8 eV off."}}, "run_times": {"this_property": ["Our DFT code, HSE06 single point with band energies (15 atoms, 3×3×3 k-mesh, bands at 1 k-point): 12 s on 16 vCPUs (AMD EPYC).", "Our DFT code, r²SCAN single point with band energies (15 atoms, 5×5×5 k-mesh, bands at 4 k-points): 4 s on 4 vCPUs (AMD EPYC).", "Our DFT code, r²SCAN DFPT Γ-point phonons, permittivity and Born charges with their ground state (15 atoms, 4×4×4 k-mesh, further k-points of its own for the field's response): 16 s on 16 vCPUs (AMD EPYC).", "pydefect, finite-size charge corrections, 6 runs: 2 s each on 4 vCPUs (AMD EPYC), summing to 12 s.", "Its runs, timed or not, include those on the perfect crystal, and any on an element, but not those behind its hull of competing phases."]}}